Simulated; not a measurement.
{"formula": "SrSnO3", "space_group": "P2_1/m", "property": "Mössbauer parameters", "of": {"nucleus": "119Sn"}, "method": {"name": "r²SCAN", "program": "dft", "known_error": "In our tests its isomer shifts missed 27 measured ones by 0.12 mm/s on average, and its splittings were typically a quarter off, and too large for tin(II)."}, "notes": ["The parameters are for atoms at rest. Velocities are for the γ ray of 23.87 keV. The splitting has the sign of eQVzz, for the excited level's tabulated quadrupole moment Q of −132 mb (Stone, IAEA, INDC(NDS)-0833, 2021).", "The isomer shift is against CaSnO₃ or SnO₂, from the density at the nucleus by a straight line that is fitted to the measured shifts of 27 sites. How well it ranks similar crystals hasn't been tested.", "Spin–orbit coupling is left out, which can move the gradients at and beside Sn. In our tests it moved some heavy elements' by next to nothing, and Bi's in Bi₂Se₃ by over half.", "The remaining notes are on the crystal's structure and ground state.", "The gap in r²SCAN is typically 20 to 30% too narrow, by our tests."], "structure": {"cell": {"a": 6.241, "b": 4.105, "c": 6.82, "beta": 107.34}, "sites": [["Sr", "2e", 0.0071, 0.25, 0.2433], ["Sn", "2e", 0.4957, 0.25, 0.6865], ["O", "2e", 0.1807, 0.25, 0.6664], ["O", "2e", 0.4782, 0.25, 0.3768], ["O", "2e", 0.7948, 0.25, 0.8775]], "relaxed_in": "r²SCAN", "starting_structure": "a calculated one from the Open Quantum Materials Database"}, "values": {"sites": {"Sn": {"isomer_shift_mm_per_s": 0.52, "quadrupole_splitting_mm_per_s": 2.01, "Vzz_1e21_V_per_m2": -24.3, "asymmetry": 0.01, "Vzz_axis": "at 16° to its shortest bond (to O)"}}}, "ground_state": {"method": "r²SCAN", "program": "dft", "energy_above_hull_meV_per_atom": 153, "magnetic_order": "none"}, "notes_on_the_results": {"notes": ["By Löwdin's projections, Sn's valence shell holds 0.85 s and 1.48 p electrons, of which the p orbital along the axis of Vzz holds 0.52 electrons, and the two across it 0.48 each on average. These counts move charge from anions to cations, so they compare only between sites with like neighbours, and to about 0.03 electron. In our tests an imbalance of under 0.2 electron followed the gradient poorly. In a few test crystals an s electron was worth about +3.6 mm/s of shift, and a p electron −0.4.", "The remaining notes are on the crystal's structure and ground state.", "The crystal lies 153 meV per atom above another structure of this formula, a measured one (COD 9014162) in space group Pnma."]}, "run_times": {"this_property": ["r²SCAN single point with electric field gradients (10 atoms, 240 k-points): 20 s on 4 vCPUs (Intel Xeon).", "r²SCAN single point (10 atoms, 240 k-points): 28 s on 4 vCPUs (Intel Xeon).", "Together these used 3.2 vCPU-minutes."]}}